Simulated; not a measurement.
{"formula": "KTl2UI6", "space_group": "R3", "property": "effective masses", "method": {"name": "r²SCAN+U without spin–orbit coupling or phonons, as the bare bands' conductivity masses, averaged over each edge's carriers at 300 K", "program": "The DFT code and BoltzTraP2 26.3.1"}, "notes": ["A carrier's mass is the harmonic mean over directions.", "The distance to the next band is the least at one k-point, among the states within 0.1 eV of the edge.", "A density-of-states mass is that of one band with both spins which would hold as many carriers.", "The moments are held in their order, which a real crystal may have lost at 300 K. Another order, even of nearly the same energy, can halve or double a heavy mass.", "Values are capped at 50 mₑ. A heavier mass is only rough, and the interpolation's noise can make it far too light.", "These masses can depend strongly on the U, and with the same U two codes differed by a quarter in one of our tests. Real carriers in such a crystal may hop as small polarons, which are left out.", "In reality an actinide's 5f bands are much changed by spin–orbit coupling and by correlation, which are left out, so the figures for any edge that is made of them are only a rough guide.", "Coordinates of k are in the reciprocal axes of the conventional cell.", "The remaining notes are on the crystal's structure and ground state.", "The ground state's moments on uranium are the spins alone, without the orbital moments that spin–orbit coupling brings. The real moments on uranium, and their order, may be quite different, or they may vanish.", "In our tests on UO₂, CeO₂ and CeF₃, the gap in r²SCAN+U was about 1 to 3 eV too narrow (against the measured gaps in Chen and Kaltsoyannis, J. Phys. Chem. C 126, 11426, 2022; Lukens et al., Chemical Science, 2023; and Itoh et al., Journal of Luminescence, 2009).", "With spin–orbit coupling a gap in r²SCAN+U is usually too narrow, so it needn't be nearer the real one than the gap without.", "r²SCAN+U can choose the wrong magnetic order, or give one to a crystal that really has none."], "caution": "Some of these results are doubtful; see the notes after them.", "values": {"electron_mass_mₑ": 2.8, "electron_masses_by_direction_mₑ": {"in the ab plane": 4.1, "along c": 1.8}, "electron_density_of_states_mass_mₑ": 3.2, "effective_density_of_conduction_states_at_300_K_per_cm3": 1.4e+20, "conduction_bottom_at": "zone-boundary point k = (0.5, 0, 0.5)", "distance_to_the_next_conduction_band_of_its_spin_eV": 0.0, "distance_to_the_conduction_bottom_of_the_other_spin_eV": 0.39, "hole_mass_mₑ": "over 50", "hole_masses_by_direction_mₑ": {"in the ab plane": "over 50", "along c": "over 50"}, "hole_density_of_states_mass_mₑ": 10, "effective_density_of_valence_states_at_300_K_per_cm3": 8.1e+20, "valence_top_at": "Γ", "distance_to_the_next_valence_band_of_its_spin_eV": 0.0, "distance_to_the_valence_top_of_the_other_spin_eV": 1.12}, "structure": {"cell": {"a": 8.7, "c": 22.428}, "sites": [["K", "3a", 0, 0, 0], ["Tl", "3a", 0, 0, 0.198], ["Tl", "3a", 0, 0, 0.7086], ["U", "3a", 0, 0, 0.5084], ["I", "9b", 0.0074, 0.7184, 0.5963], ["I", "9b", 0.0524, 0.3426, 0.0992]], "relaxed_in": "r²SCAN+U (U = 1 eV on uranium)", "starting_structure": "a calculated one from the Alexandria database"}, "ground_state": {"method": "r²SCAN+U", "program": "dft", "energy_above_hull_meV_per_atom": 28, "magnetic_order": "ferromagnetic", "kind_of_order_is_decided_in_this_method": false}, "notes_on_the_results": {"notes": ["Holes, whose edge lies at Γ: 58 mₑ in the ab plane and 83 along c, with a harmonic mean of 64. Their density-of-states mass, that of one band with both spins which would hold as many carriers as all their valleys do, is 10.2 mₑ. At the edge's own wavevector, the next band of its spin lies 0.04 eV lower. Among the states within 0.1 eV of the edge, that vertical distance falls to zero. The other spin's edge lies about 1.12 eV lower.", "The remaining notes are on the crystal's structure and ground state.", "The magnetic order is undecided, since the lowest states are too close to rank with confidence. The spins lie 8.7 Å or more apart and hardly couple, so they would be paramagnetic at all but the lowest temperatures.", "The gap depends on the order: in r²SCAN+U and on the same k-points, another state, with opposed spins and no net moment, has a gap that is 0.07 eV wider."], "on_the_method": {"known_error": "We have no test on magnets or on bands as narrow as its holes', whose masses depend strongly on the functional and the U, and whose real carriers often hop as small polarons."}}, "run_times": {"this_property": ["r²SCAN+U single point with band energies, 5 runs (10 atoms, 128 k-points, spin-polarised): from 74 s (bands at 23 k-points) to 9.5 min (bands at 320 k-points) on 16 vCPUs (Intel Xeon), summing to 25 min.", "BoltzTraP2, band interpolation and Boltzmann transport (10 atoms, 10 bands, 318 irreducible k-points): 5 s on 4 vCPUs (Intel Xeon).", "Together these used 6.5 vCPU-hours."]}}